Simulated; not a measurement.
{"series": "Ions by the loss of Cl from NbFₙCl2, in the gas", "what_changes": "the number of F ligands, n", "about": "These values are gathered from the members' own records, and the series may have further members that aren't given here. A pair of members is compared in the methods that have both. The methods disagree on it if two put it in opposite orders, each by more than any stated margin, and it's otherwise too close to tell if one is within that margin. Signs are counted likewise. A percentage is null where the mean size is within the margin. Agreement between methods doesn't show that they're right.", "quantities": [{"quantity": "the threshold at 0 K of dissociative attachment, with the electron on what is lost, in eV", "methods_and_checks": ["A threshold is the least energy that an electron has to bring for the parts at rest, with no barrier or resonance calculated, and a negative one means that the step gives out energy. Single points in PySCF, in a triple-zeta basis with diffuse functions (quadruple zeta for CCSD(T)), on ωB97X-D3(BJ) structures, with a shared spin–orbit shift and, unless the value is vertical, zero-point energy. A member may never have been made. Each ion has the lowest form that any start reached. Other isomers weren't searched for, and may lie lower. Thresholds of attachment aren't checked against measurements."], "members": [{"member": "e⁻ + NbCl2 → NbCl + Cl⁻", "ωB97M-V": 1.42, "PBE0-D3(BJ)": 1.43, "r²SCAN-D4": 1.42, "B2GP-PLYP-D3(BJ)": 1.6, "CCSD(T)": 1.6}, {"member": "e⁻ + NbFCl2 → NbFCl + Cl⁻", "ωB97M-V": 0.85, "PBE0-D3(BJ)": 0.87, "r²SCAN-D4": 0.89, "B2GP-PLYP-D3(BJ)": 0.9, "CCSD(T)": 0.83}, {"member": "e⁻ + NbF2Cl2 → NbF2Cl + Cl⁻", "ωB97M-V": 0.47, "PBE0-D3(BJ)": 0.57, "r²SCAN-D4": 0.66, "B2GP-PLYP-D3(BJ)": 0.6, "CCSD(T)": 0.53}, {"member": "e⁻ + NbF3Cl2 → NbF3Cl + Cl⁻", "ωB97M-V": -0.24, "PBE0-D3(BJ)": -0.1, "r²SCAN-D4": 0.14, "B2GP-PLYP-D3(BJ)": -0.01, "CCSD(T)": -0.07}], "agreement": {"margin": 0.05, "all methods": {"on_each_member's_sign": {"agree": 3, "disagree": 1}, "on_each_pair's_order": {"agree": 6, "disagree": 0}}, "PBE0-D3(BJ) against ωB97M-V": {"on_each_member's_sign": {"agree": 4, "disagree": 0}, "on_each_pair's_order": {"agree": 6, "disagree": 0}, "mean_difference": 0.0675, "mean_absolute_difference_as_percent_of_the_mean_size": 9.1, "mean_absolute_difference_in_changes_between_members_as_percent_of_their_mean_size": 8.8}, "r²SCAN-D4 against ωB97M-V": {"on_each_member's_sign": {"agree": 3, "disagree": 1}, "on_each_pair's_order": {"agree": 6, "disagree": 0}, "mean_difference": 0.153, "mean_absolute_difference_as_percent_of_the_mean_size": 20.5, "mean_absolute_difference_in_changes_between_members_as_percent_of_their_mean_size": 24.1}, "B2GP-PLYP-D3(BJ) against ωB97M-V": {"on_each_member's_sign": {"agree": 3, "disagree": 0, "too_close_to_tell": 1}, "on_each_pair's_order": {"agree": 6, "disagree": 0}, "mean_difference": 0.148, "mean_absolute_difference_as_percent_of_the_mean_size": 19.8, "mean_absolute_difference_in_changes_between_members_as_percent_of_their_mean_size": 11.0}, "CCSD(T) against ωB97M-V": {"on_each_member's_sign": {"agree": 4, "disagree": 0}, "on_each_pair's_order": {"agree": 6, "disagree": 0}, "mean_difference": 0.0975, "mean_absolute_difference_as_percent_of_the_mean_size": 14.4, "mean_absolute_difference_in_changes_between_members_as_percent_of_their_mean_size": 13.2}}}, {"quantity": "the threshold at 0 K of dissociative ionisation, in eV", "methods_and_checks": ["A threshold is the least energy that an electron has to bring for the parts at rest, with no barrier or resonance calculated, and a negative one means that the step gives out energy. Single points in PySCF, in a triple-zeta basis with diffuse functions (quadruple zeta for CCSD(T)), on ωB97X-D3(BJ) structures, with a shared spin–orbit shift and, unless the value is vertical, zero-point energy. A member may never have been made. Each ion has the lowest form that any start reached. Other isomers weren't searched for, and may lie lower. The check that follows covers only the members that are marked as within it. On 16 measured thresholds of dissociative ionisation (of halomethanes, three hydrides and three carbonyls), ωB97M-V is off by a mean of 0.25 eV (2.1%), which passes the limit of 3% that was set beforehand, as do its trends."], "members": [{"member": "e⁻ + NbCl2 → NbCl⁺ + Cl + 2 e⁻", "ωB97M-V": 12.17, "PBE0-D3(BJ)": 12.21, "r²SCAN-D4": 12.3, "B2GP-PLYP-D3(BJ)": 12.22, "CCSD(T)": 12.26}, {"member": "e⁻ + NbFCl2 → NbFCl⁺ + Cl + 2 e⁻", "ωB97M-V": 12.41, "PBE0-D3(BJ)": 12.49, "r²SCAN-D4": 12.63, "B2GP-PLYP-D3(BJ)": 12.49, "CCSD(T)": 12.53}, {"member": "e⁻ + NbF2Cl2 → NbF2Cl⁺ + Cl + 2 e⁻", "ωB97M-V": 12.44, "PBE0-D3(BJ)": 12.43, "r²SCAN-D4": 12.41, "B2GP-PLYP-D3(BJ)": 12.4, "CCSD(T)": 12.39}], "agreement": {"margin": 0.05, "all methods": {"on_each_member's_sign": {"agree": 3, "disagree": 0}, "on_each_pair's_order": {"agree": 2, "disagree": 0, "too_close_to_tell": 1}}, "PBE0-D3(BJ) against ωB97M-V": {"on_each_member's_sign": {"agree": 3, "disagree": 0}, "on_each_pair's_order": {"agree": 2, "disagree": 0, "too_close_to_tell": 1}, "mean_difference": 0.0367, "mean_absolute_difference_as_percent_of_the_mean_size": 0.4, "mean_absolute_difference_in_changes_between_members_as_percent_of_their_mean_size": 33.3}, "r²SCAN-D4 against ωB97M-V": {"on_each_member's_sign": {"agree": 3, "disagree": 0}, "on_each_pair's_order": {"agree": 2, "disagree": 0, "too_close_to_tell": 1}, "mean_difference": 0.107, "mean_absolute_difference_as_percent_of_the_mean_size": 1.0, "mean_absolute_difference_in_changes_between_members_as_percent_of_their_mean_size": 92.6}, "B2GP-PLYP-D3(BJ) against ωB97M-V": {"on_each_member's_sign": {"agree": 3, "disagree": 0}, "on_each_pair's_order": {"agree": 2, "disagree": 0, "too_close_to_tell": 1}, "mean_difference": 0.03, "mean_absolute_difference_as_percent_of_the_mean_size": 0.5, "mean_absolute_difference_in_changes_between_members_as_percent_of_their_mean_size": 44.4}, "CCSD(T) against ωB97M-V": {"on_each_member's_sign": {"agree": 3, "disagree": 0}, "on_each_pair's_order": {"agree": 2, "disagree": 0, "too_close_to_tell": 1}, "mean_difference": 0.0533, "mean_absolute_difference_as_percent_of_the_mean_size": 0.7, "mean_absolute_difference_in_changes_between_members_as_percent_of_their_mean_size": 63.0}}}, {"quantity": "the threshold at 0 K of dissociative attachment, with the electron on what remains, in eV", "methods_and_checks": ["A threshold is the least energy that an electron has to bring for the parts at rest, with no barrier or resonance calculated, and a negative one means that the step gives out energy. Single points in PySCF, in a triple-zeta basis with diffuse functions (quadruple zeta for CCSD(T)), on ωB97X-D3(BJ) structures, with a shared spin–orbit shift and, unless the value is vertical, zero-point energy. A member may never have been made. Each ion has the lowest form that any start reached. Other isomers weren't searched for, and may lie lower. Thresholds of attachment aren't checked against measurements."], "members": [{"member": "e⁻ + NbCl2 → NbCl⁻ + Cl", "note": "The quartet of NbCl⁻ lies too close to its sextet to be sure of its spin.", "ωB97M-V": 3.99, "PBE0-D3(BJ)": 3.84, "r²SCAN-D4": 3.83, "B2GP-PLYP-D3(BJ)": 4.15, "CCSD(T)": 4.05}, {"member": "e⁻ + NbFCl2 → NbFCl⁻ + Cl", "note": "The methods disagree on the spin of NbFCl⁻: the quintet is lower in PBE0-D3(BJ) and r²SCAN-D4, by up to 0.17 eV. The relaxed NbFCl⁻ is taken as the triplet in every method.", "ωB97M-V": 3.18, "PBE0-D3(BJ)": 3.47, "r²SCAN-D4": 3.67, "B2GP-PLYP-D3(BJ)": 3.27, "CCSD(T)": 3.13}, {"member": "e⁻ + NbF2Cl2 → NbF2Cl⁻ + Cl", "note": "The doublet of NbF2Cl⁻ lies too close to its quartet to be sure of its spin.", "ωB97M-V": 2.76, "PBE0-D3(BJ)": 2.77, "r²SCAN-D4": 2.96, "B2GP-PLYP-D3(BJ)": 2.85, "CCSD(T)": 2.76}], "agreement": {"margin": 0.05, "all methods": {"on_each_member's_sign": {"agree": 3, "disagree": 0}, "on_each_pair's_order": {"agree": 3, "disagree": 0}}, "PBE0-D3(BJ) against ωB97M-V": {"on_each_member's_sign": {"agree": 3, "disagree": 0}, "on_each_pair's_order": {"agree": 3, "disagree": 0}, "mean_difference": 0.05, "mean_absolute_difference_as_percent_of_the_mean_size": 4.5, "mean_absolute_difference_in_changes_between_members_as_percent_of_their_mean_size": 35.8}, "r²SCAN-D4 against ωB97M-V": {"on_each_member's_sign": {"agree": 3, "disagree": 0}, "on_each_pair's_order": {"agree": 3, "disagree": 0}, "mean_difference": 0.177, "mean_absolute_difference_as_percent_of_the_mean_size": 8.6, "mean_absolute_difference_in_changes_between_members_as_percent_of_their_mean_size": 52.8}, "B2GP-PLYP-D3(BJ) against ωB97M-V": {"on_each_member's_sign": {"agree": 3, "disagree": 0}, "on_each_pair's_order": {"agree": 3, "disagree": 0}, "mean_difference": 0.113, "mean_absolute_difference_as_percent_of_the_mean_size": 3.4, "mean_absolute_difference_in_changes_between_members_as_percent_of_their_mean_size": 5.7}, "CCSD(T) against ωB97M-V": {"on_each_member's_sign": {"agree": 3, "disagree": 0}, "on_each_pair's_order": {"agree": 3, "disagree": 0}, "mean_difference": 0.00333, "mean_absolute_difference_as_percent_of_the_mean_size": 1.1, "mean_absolute_difference_in_changes_between_members_as_percent_of_their_mean_size": 8.9}}}]}